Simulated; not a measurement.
{"formula": "NaHSe2", "space_group": "P1", "property": "spin–orbit splittings at the band edges", "method": {"name": "r²SCAN with spin–orbit coupling", "program": "dft", "known_error": "In our tests on 11 semiconductors with no atom heavier than tellurium, r²SCAN's split-off energies were typically 5% under the measured ones (in Carrier and Wei, arXiv:cond-mat/0403409), while its gaps are usually too narrow, and its spin splittings have had only one test against measurement (Sakano et al., arXiv:1205.3005)."}, "notes": ["The bands, and so the gap, were made self-consistent with spin–orbit coupling, with no atom moved.", "Coordinates of k are in the reciprocal axes of the conventional cell.", "The remaining notes are on the crystal's structure and ground state.", "The gap in r²SCAN is typically 20 to 30% too narrow, by our tests."], "caution": "The crystal's structure or ground state is in some doubt; see the notes after the results.", "values": {"r²SCAN_gap_without_the_coupling_eV": 1.49, "r²SCAN_gap_with_the_coupling_eV": 1.48, "valence_top_at": "near k = (0.49, 0.08, −0.45)", "conduction_bottom_at": "near k = (0.5, 0.04, −0.37)", "valence_spin_splitting_meV": 15, "conduction_spin_splitting_meV": 3, "conduction_spin_splitting_coefficient_α_eV_Å": 0.09}, "structure": {"cell": {"a": 5.419, "b": 5.541, "c": 9.776, "alpha": 92.1, "beta": 88.23, "gamma": 72.23}, "sites": [["Na", "1a", 0, 0, 0], ["Na", "1a", 0.2237, 0.4822, 0.6629], ["Na", "1a", 0.7262, 0.648, 0.3188], ["H", "1a", 0.3645, 0.3013, 0.192], ["H", "1a", 0.6594, 0.6201, 0.8496], ["H", "1a", 0.8679, 0.0824, 0.553], ["Se", "1a", 0.1823, 0.4464, 0.9626], ["Se", "1a", 0.4355, 0.215, 0.3324], ["Se", "1a", 0.6756, 0.6647, 0.6177], ["Se", "1a", 0.7164, 0.5683, 0.998], ["Se", "1a", 0.7371, 0.0584, 0.6871], ["Se", "1a", 0.9044, 0.095, 0.3019]], "relaxed_in": "r²SCAN", "starting_structure": "a calculated one from the Alexandria database"}, "ground_state": {"method": "r²SCAN", "program": "dft", "energy_above_hull_meV_per_atom": 72, "magnetic_order": "none"}, "notes_on_the_results": {"notes": ["Without the coupling, neither edge is a threefold level that lies clear of the other bands, so no split-off energy is given.", "Spins at the valence edge: the band's two branches lie 15 meV apart. The edge lies 0.104 Å⁻¹ from the zone-boundary point k = (0.5, 0, 0.5), where time reversal makes them meet, and 10 meV higher than the band there. The mean of the two branches is higher at the edge too, and without the coupling the edge already lies 0.08 Å⁻¹ from that point. So it has been moved by something besides the splitting, and no linear coefficient describes it. Close to that point the band's branches part by 2αk, with α of 0.22 eV Å roughly along [3 2 0], 0.07 roughly along [1 −1 0], and next to nothing at right angles to both, which doesn't count as the edge's.", "Spins at the conduction edge: the band's two branches lie 2.9 meV apart. The edge lies 0.097 Å⁻¹ from the zone-boundary point k = (0.5, 0, 0.5), where time reversal makes them meet, and 1.2 meV lower than the band there. Near that point they part by 2αk, with a linear coefficient α of 0.09 eV Å roughly along [1 0 0] and next to nothing across it. The edge was found in a direction in which α is under 0.05 eV Å. The spins keep mostly to one axis, roughly along [0 3 −1]. Their component along it makes up 98% of their squared length, with each direction of k weighted by its splitting squared. Rashba's pattern makes up 54% of the spins' squared length, with the same weights.", "The remaining notes are on the crystal's structure and ground state.", "The crystal's relaxation moved far from the starting structure."]}, "run_times": {"this_property": ["r²SCAN+SOC single point with band energies (12 atoms, 32 k-points, with a search for the band edges over many further k-points): 59 s on 16 vCPUs (Intel Xeon)."]}}